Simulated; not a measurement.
{"series": "Core levels of the products of the adsorption of EtCOOH on hydroxylated crystalline oxides", "what_changes": "the oxide", "about": "These values are gathered from the members' own records, and the series may have further members that aren't given here. A pair of members is compared in the methods that have both. The methods disagree on it if two put it in opposite orders, each by more than any stated margin, and it's otherwise too close to tell if one is within that margin. Signs are counted likewise. A percentage is null where the mean size is within the margin. Agreement between methods doesn't show that they're right.", "quantities": [{"quantity": "O 1s binding energy from the clean face's vacuum level, in eV", "methods_and_checks": ["Plane-wave PAW DFT in VASP 6.6.1, as the difference of total energies with and without a core hole, corrected on a surface for the hole's periodic images. Each functional takes the same structure, which r²SCAN+rVV10 in our DFT code relaxed, mostly from a learned potential's proposal. Each element's binding energies are tied to one measured line, so the functionals' agreement on their size shows little, and it's their changes between members that test them. The runs have a frozen core, and on our test molecules r²SCAN's 2p shifts of Al, Si, P and S were on average 6 to 7% larger than all-electron PySCF's, by up to 0.6 eV, and some metals' were off by as large a share or more. A small shift whose initial- and final-state parts nearly cancel can be off by a larger one. A member with unlike atoms of an element gives the sort that its note names. Unless the quantity names an element, that atom can be of another element from one member to the next, as the one that binds comes first. Outside metals each face has its own zero, its vacuum level, so a change of binding energy between faces includes that of their potentials, and spectra wouldn't show it as it stands. Members can differ in their site and coverage, and their own records have the known errors."], "members": [{"member": "hydroxylated monoclinic ZrO₂(-111), with 4.5 bridging OH per nm²", "note": "1s of O in C3H5O2, bonded to C, and to Zr of the surface; its sort is unchecked against measurements", "r²SCAN": 536.15, "HSE06": 536.13, "PBEsol": 536.23}, {"member": "hydroxylated monoclinic HfO₂(-111), with 2.3 terminal OH and 2.3 bridging OH per nm²", "note": "1s of O in C3H5O2, bonded to C, and to Hf of the surface; its sort is unchecked against measurements", "r²SCAN": 537.12, "HSE06": 537.1, "PBEsol": 537.14}], "agreement": {"margin": 0.1, "all methods": {"on_each_member's_sign": {"agree": 2, "disagree": 0}, "on_each_pair's_order": {"agree": 1, "disagree": 0}}, "HSE06 against r²SCAN": {"on_each_member's_sign": {"agree": 2, "disagree": 0}, "on_each_pair's_order": {"agree": 1, "disagree": 0}, "mean_difference": -0.02, "mean_absolute_difference_as_percent_of_the_mean_size": 0.0, "mean_absolute_difference_in_changes_between_members_as_percent_of_their_mean_size": 0.0}, "PBEsol against r²SCAN": {"on_each_member's_sign": {"agree": 2, "disagree": 0}, "on_each_pair's_order": {"agree": 1, "disagree": 0}, "mean_difference": 0.05, "mean_absolute_difference_as_percent_of_the_mean_size": 0.0, "mean_absolute_difference_in_changes_between_members_as_percent_of_their_mean_size": 6.2}}}, {"quantity": "shift from free EtCOOH's O bonded to C, in eV", "methods_and_checks": ["Plane-wave PAW DFT in VASP 6.6.1, as the difference of total energies with and without a core hole, corrected on a surface for the hole's periodic images. Each functional takes the same structure, which r²SCAN+rVV10 in our DFT code relaxed, mostly from a learned potential's proposal. Each element's binding energies are tied to one measured line, so the functionals' agreement on their size shows little, and it's their changes between members that test them. The runs have a frozen core, and on our test molecules r²SCAN's 2p shifts of Al, Si, P and S were on average 6 to 7% larger than all-electron PySCF's, by up to 0.6 eV, and some metals' were off by as large a share or more. A small shift whose initial- and final-state parts nearly cancel can be off by a larger one. A member with unlike atoms of an element gives the sort that its note names. Unless the quantity names an element, that atom can be of another element from one member to the next, as the one that binds comes first. Outside metals each face has its own zero, its vacuum level, so a change of binding energy between faces includes that of their potentials, and spectra wouldn't show it as it stands. Members can differ in their site and coverage, and their own records have the known errors."], "members": [{"member": "hydroxylated monoclinic ZrO₂(-111), with 4.5 bridging OH per nm²", "note": "1s of O in C3H5O2, bonded to C, and to Zr of the surface; counted from free EtCOOH's O bonded to C; its sort is unchecked against measurements", "r²SCAN": -1.9, "HSE06": -1.93, "PBEsol": -1.89}, {"member": "hydroxylated monoclinic HfO₂(-111), with 2.3 terminal OH and 2.3 bridging OH per nm²", "note": "1s of O in C3H5O2, bonded to C, and to Hf of the surface; counted from free EtCOOH's O bonded to C; its sort is unchecked against measurements", "r²SCAN": -0.94, "HSE06": -0.96, "PBEsol": -0.99}], "agreement": {"margin": 0.1, "all methods": {"on_each_member's_sign": {"agree": 2, "disagree": 0}, "on_each_pair's_order": {"agree": 1, "disagree": 0}}, "HSE06 against r²SCAN": {"on_each_member's_sign": {"agree": 2, "disagree": 0}, "on_each_pair's_order": {"agree": 1, "disagree": 0}, "mean_difference": -0.025, "mean_absolute_difference_as_percent_of_the_mean_size": 1.8, "mean_absolute_difference_in_changes_between_members_as_percent_of_their_mean_size": 1.0}, "PBEsol against r²SCAN": {"on_each_member's_sign": {"agree": 2, "disagree": 0}, "on_each_pair's_order": {"agree": 1, "disagree": 0}, "mean_difference": -0.02, "mean_absolute_difference_as_percent_of_the_mean_size": 2.1, "mean_absolute_difference_in_changes_between_members_as_percent_of_their_mean_size": 6.3}}}, {"quantity": "C 1s binding energy from the clean face's vacuum level, in eV", "methods_and_checks": ["Plane-wave PAW DFT in VASP 6.6.1, as the difference of total energies with and without a core hole, corrected on a surface for the hole's periodic images. Each functional takes the same structure, which r²SCAN+rVV10 in our DFT code relaxed, mostly from a learned potential's proposal. Each element's binding energies are tied to one measured line, so the functionals' agreement on their size shows little, and it's their changes between members that test them. The runs have a frozen core, and on our test molecules r²SCAN's 2p shifts of Al, Si, P and S were on average 6 to 7% larger than all-electron PySCF's, by up to 0.6 eV, and some metals' were off by as large a share or more. A small shift whose initial- and final-state parts nearly cancel can be off by a larger one. A member with unlike atoms of an element gives the sort that its note names. Unless the quantity names an element, that atom can be of another element from one member to the next, as the one that binds comes first. Outside metals each face has its own zero, its vacuum level, so a change of binding energy between faces includes that of their potentials, and spectra wouldn't show it as it stands. Members can differ in their site and coverage, and their own records have the known errors."], "members": [{"member": "hydroxylated monoclinic ZrO₂(-111), with 4.5 bridging OH per nm²", "note": "1s of C in C3H5O2, bonded to 2 O and C; its own record has a doubt; its sort is unchecked against measurements. Its energy was slow to settle, probably as electrons drifted into a level that the hole pulls down, so every functional's value may include some or all of that transfer.", "r²SCAN": 293.14, "HSE06": 293.4, "PBEsol": 293.02}, {"member": "hydroxylated monoclinic HfO₂(-111), with 2.3 terminal OH and 2.3 bridging OH per nm²", "note": "1s of C in C3H5O2, bonded to 2 O and C; its own record has a doubt; its sort is unchecked against measurements. Its energy was slow to settle, probably as electrons drifted into a level that the hole pulls down, so every functional's value may include some or all of that transfer.", "HSE06": 294.07, "PBEsol": 293.58}]}, {"quantity": "shift from free EtCOOH's C bonded to 2 O and C, in eV", "methods_and_checks": ["Plane-wave PAW DFT in VASP 6.6.1, as the difference of total energies with and without a core hole, corrected on a surface for the hole's periodic images. Each functional takes the same structure, which r²SCAN+rVV10 in our DFT code relaxed, mostly from a learned potential's proposal. Each element's binding energies are tied to one measured line, so the functionals' agreement on their size shows little, and it's their changes between members that test them. The runs have a frozen core, and on our test molecules r²SCAN's 2p shifts of Al, Si, P and S were on average 6 to 7% larger than all-electron PySCF's, by up to 0.6 eV, and some metals' were off by as large a share or more. A small shift whose initial- and final-state parts nearly cancel can be off by a larger one. A member with unlike atoms of an element gives the sort that its note names. Unless the quantity names an element, that atom can be of another element from one member to the next, as the one that binds comes first. Outside metals each face has its own zero, its vacuum level, so a change of binding energy between faces includes that of their potentials, and spectra wouldn't show it as it stands. Members can differ in their site and coverage, and their own records have the known errors."], "members": [{"member": "hydroxylated monoclinic ZrO₂(-111), with 4.5 bridging OH per nm²", "note": "1s of C in C3H5O2, bonded to 2 O and C; counted from free EtCOOH's C bonded to 2 O and C; its own record has a doubt; its sort is unchecked against measurements. Its energy was slow to settle, probably as electrons drifted into a level that the hole pulls down, so every functional's value may include some or all of that transfer.", "r²SCAN": -1.83, "HSE06": -1.79, "PBEsol": -1.85}, {"member": "hydroxylated monoclinic HfO₂(-111), with 2.3 terminal OH and 2.3 bridging OH per nm²", "note": "1s of C in C3H5O2, bonded to 2 O and C; counted from free EtCOOH's C bonded to 2 O and C; its own record has a doubt; its sort is unchecked against measurements. Its energy was slow to settle, probably as electrons drifted into a level that the hole pulls down, so every functional's value may include some or all of that transfer.", "HSE06": -1.12, "PBEsol": -1.29}]}, {"quantity": "shift from free EtCOOH's C bonded to 2 H and 2 C, in eV", "methods_and_checks": ["Plane-wave PAW DFT in VASP 6.6.1, as the difference of total energies with and without a core hole, corrected on a surface for the hole's periodic images. Each functional takes the same structure, which r²SCAN+rVV10 in our DFT code relaxed, mostly from a learned potential's proposal. Each element's binding energies are tied to one measured line, so the functionals' agreement on their size shows little, and it's their changes between members that test them. The runs have a frozen core, and on our test molecules r²SCAN's 2p shifts of Al, Si, P and S were on average 6 to 7% larger than all-electron PySCF's, by up to 0.6 eV, and some metals' were off by as large a share or more. A small shift whose initial- and final-state parts nearly cancel can be off by a larger one. A member with unlike atoms of an element gives the sort that its note names. Unless the quantity names an element, that atom can be of another element from one member to the next, as the one that binds comes first. Outside metals each face has its own zero, its vacuum level, so a change of binding energy between faces includes that of their potentials, and spectra wouldn't show it as it stands. Members can differ in their site and coverage, and their own records have the known errors."], "members": [{"member": "hydroxylated monoclinic ZrO₂(-111), with 4.5 bridging OH per nm²", "note": "1s of C in C3H5O2, bonded to 2 H and 2 C; counted from free EtCOOH's C bonded to 2 H and 2 C; its sort is unchecked against measurements", "r²SCAN": -1.56, "HSE06": -1.56, "PBEsol": -1.59}, {"member": "hydroxylated monoclinic HfO₂(-111), with 2.3 terminal OH and 2.3 bridging OH per nm²", "note": "1s of C in C3H5O2, bonded to 2 H and 2 C; counted from free EtCOOH's C bonded to 2 H and 2 C; its sort is unchecked against measurements", "r²SCAN": -0.84, "HSE06": -0.82, "PBEsol": -0.9}], "agreement": {"margin": 0.1, "all methods": {"on_each_member's_sign": {"agree": 2, "disagree": 0}, "on_each_pair's_order": {"agree": 1, "disagree": 0}}, "HSE06 against r²SCAN": {"on_each_member's_sign": {"agree": 2, "disagree": 0}, "on_each_pair's_order": {"agree": 1, "disagree": 0}, "mean_difference": 0.01, "mean_absolute_difference_as_percent_of_the_mean_size": 0.8, "mean_absolute_difference_in_changes_between_members_as_percent_of_their_mean_size": 2.8}, "PBEsol against r²SCAN": {"on_each_member's_sign": {"agree": 2, "disagree": 0}, "on_each_pair's_order": {"agree": 1, "disagree": 0}, "mean_difference": -0.045, "mean_absolute_difference_as_percent_of_the_mean_size": 3.8, "mean_absolute_difference_in_changes_between_members_as_percent_of_their_mean_size": 4.2}}}, {"quantity": "shift from free EtCOOH's C bonded to 3 H and C, in eV", "methods_and_checks": ["Plane-wave PAW DFT in VASP 6.6.1, as the difference of total energies with and without a core hole, corrected on a surface for the hole's periodic images. Each functional takes the same structure, which r²SCAN+rVV10 in our DFT code relaxed, mostly from a learned potential's proposal. Each element's binding energies are tied to one measured line, so the functionals' agreement on their size shows little, and it's their changes between members that test them. The runs have a frozen core, and on our test molecules r²SCAN's 2p shifts of Al, Si, P and S were on average 6 to 7% larger than all-electron PySCF's, by up to 0.6 eV, and some metals' were off by as large a share or more. A small shift whose initial- and final-state parts nearly cancel can be off by a larger one. A member with unlike atoms of an element gives the sort that its note names. Unless the quantity names an element, that atom can be of another element from one member to the next, as the one that binds comes first. Outside metals each face has its own zero, its vacuum level, so a change of binding energy between faces includes that of their potentials, and spectra wouldn't show it as it stands. Members can differ in their site and coverage, and their own records have the known errors."], "members": [{"member": "hydroxylated monoclinic ZrO₂(-111), with 4.5 bridging OH per nm²", "note": "1s of C in C3H5O2, bonded to 3 H and C; counted from free EtCOOH's C bonded to 3 H and C; its sort is unchecked against measurements", "r²SCAN": -1.38, "HSE06": -1.37, "PBEsol": -1.42}, {"member": "hydroxylated monoclinic HfO₂(-111), with 2.3 terminal OH and 2.3 bridging OH per nm²", "note": "1s of C in C3H5O2, bonded to 3 H and C; counted from free EtCOOH's C bonded to 3 H and C; its sort is unchecked against measurements", "r²SCAN": -0.62, "HSE06": -0.6, "PBEsol": -0.69}], "agreement": {"margin": 0.1, "all methods": {"on_each_member's_sign": {"agree": 2, "disagree": 0}, "on_each_pair's_order": {"agree": 1, "disagree": 0}}, "HSE06 against r²SCAN": {"on_each_member's_sign": {"agree": 2, "disagree": 0}, "on_each_pair's_order": {"agree": 1, "disagree": 0}, "mean_difference": 0.015, "mean_absolute_difference_as_percent_of_the_mean_size": 1.5, "mean_absolute_difference_in_changes_between_members_as_percent_of_their_mean_size": 1.3}, "PBEsol against r²SCAN": {"on_each_member's_sign": {"agree": 2, "disagree": 0}, "on_each_pair's_order": {"agree": 1, "disagree": 0}, "mean_difference": -0.055, "mean_absolute_difference_as_percent_of_the_mean_size": 5.5, "mean_absolute_difference_in_changes_between_members_as_percent_of_their_mean_size": 3.9}}}, {"quantity": "shift from the substrate's own line, of a surface atom that the species has changed, in eV", "methods_and_checks": ["Plane-wave PAW DFT in VASP 6.6.1, as the difference of total energies with and without a core hole, corrected on a surface for the hole's periodic images. Each functional takes the same structure, which r²SCAN+rVV10 in our DFT code relaxed, mostly from a learned potential's proposal. Each element's binding energies are tied to one measured line, so the functionals' agreement on their size shows little, and it's their changes between members that test them. The runs have a frozen core, and on our test molecules r²SCAN's 2p shifts of Al, Si, P and S were on average 6 to 7% larger than all-electron PySCF's, by up to 0.6 eV, and some metals' were off by as large a share or more. A small shift whose initial- and final-state parts nearly cancel can be off by a larger one. A member with unlike atoms of an element gives the sort that its note names. Unless the quantity names an element, that atom can be of another element from one member to the next, as the one that binds comes first. Outside metals each face has its own zero, its vacuum level, so a change of binding energy between faces includes that of their potentials, and spectra wouldn't show it as it stands. Members can differ in their site and coverage, and their own records have the known errors."], "members": [{"member": "hydroxylated monoclinic ZrO₂(-111), with 4.5 bridging OH per nm²", "note": "3d5/2 of surface Zr bonded to 6 O, and to O of the species; its sort is unchecked against measurements", "r²SCAN": 0.32, "HSE06": 0.35, "PBEsol": 0.3}, {"member": "hydroxylated monoclinic HfO₂(-111), with 2.3 terminal OH and 2.3 bridging OH per nm²", "note": "4f7/2 of surface Hf bonded to 6 O, and to O of the species; its sort is unchecked against measurements", "r²SCAN": 0.12, "HSE06": 0.14, "PBEsol": 0.11}], "agreement": {"margin": 0.1, "all methods": {"on_each_member's_sign": {"agree": 2, "disagree": 0}, "on_each_pair's_order": {"agree": 1, "disagree": 0}}, "HSE06 against r²SCAN": {"on_each_member's_sign": {"agree": 2, "disagree": 0}, "on_each_pair's_order": {"agree": 1, "disagree": 0}, "mean_difference": 0.025, "mean_absolute_difference_as_percent_of_the_mean_size": 11.4, "mean_absolute_difference_in_changes_between_members_as_percent_of_their_mean_size": 5.0}, "PBEsol against r²SCAN": {"on_each_member's_sign": {"agree": 2, "disagree": 0}, "on_each_pair's_order": {"agree": 1, "disagree": 0}, "mean_difference": -0.015, "mean_absolute_difference_as_percent_of_the_mean_size": 6.8, "mean_absolute_difference_in_changes_between_members_as_percent_of_their_mean_size": 5.0}}}]}